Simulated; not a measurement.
{"formula": "NaClO2·3H2O", "space_group": "P-1", "property": "orbital make-up of the electronic states", "method": {"name": "r²SCAN+rVV10, with Löwdin's projections of the states", "program": "our DFT code", "known_error": "In our tests on 61 crystals, our DFT code and VASP agreed within 0.05 eV on a centre and 1 point on a share nine times in ten, but another choice of orbitals often changes a share by 10 to 60% of itself, and typically moves a centre by 0.1 eV, or by 0.3 for an early metal's d and 0.7 for a metal's p."}, "notes": ["Our DFT code projects the states on free atoms' orbitals, made orthogonal by Löwdin's method, and our own script averages over energy, so counts and shares are approximate.", "A shell's centre is the mean energy of the middle 80% of its filled states, over all its element's atoms, and its marks are the means around their 10% and 90% points. Its count includes its share of the bonds, so a formally empty shell has one too.", "What a shell has below the lowest energy that is counted, as in the 2s bands of N, O and F, is left out, so its count can be short.", "Energies are from the valence-band top, and states are counted down to −12 eV. A shell may have gaps between its marks, so its centre is a mean and needn't be a level. Weight in a distant band can pull a mark far out, and the centre too.", "The shares of the highest filled and the lowest empty state are means over any states that are degenerate with them. Those within 0.3 eV can differ, since a flatter band nearby can outweigh that state.", "The rest of the states lies in shells that aren't named, such as most elements' outer s, or in no orbital, as between the atoms. Most metals' empty p shells aren't projected on, so their neighbours' counts and shares take in part of that weight.", "The remaining notes are on the crystal's structure and ground state.", "The gap in r²SCAN+rVV10 is typically 20 to 30% too narrow, by our tests."], "values": {"filled_shells": {"H 1s": {"electrons_per_atom": 0.4, "centre_eV": -7.71, "lower_mark_eV": -8.7, "upper_mark_eV": -4.8}, "Cl 3p": {"electrons_per_atom": 3.6, "centre_eV": -5.63, "lower_mark_eV": -7.8, "upper_mark_eV": -0.2}, "O 2p": {"electrons_per_atom": 4.9, "centre_eV": -4.18, "lower_mark_eV": -8.1, "upper_mark_eV": -1.9}}, "shares_within_0.3_eV_of_the_valence_band_top_percent": {"O 2p": 61, "Cl 3p": 36, "H 1s": 1, "the rest": 2}, "shares_within_0.3_eV_of_the_conduction_band_bottom_percent": {"Cl 3p": 36, "O 2p": 34, "H 1s": 6, "the rest": 24}, "shares_of_the_highest_filled_state_percent": {"O 2p": 60, "Cl 3p": 37, "H 1s": 1, "the rest": 2}, "shares_of_the_lowest_empty_state_percent": {"O 2p": 35, "Cl 3p": 33, "H 1s": 8, "the rest": 24}}, "structure": {"cell": {"a": 5.301, "b": 6.348, "c": 8.625, "alpha": 72.03, "beta": 86.16, "gamma": 69.78}, "sites": [["Na", "2i", 0.2326, 0.0459, 0.1014], ["H", "2i", 0.0968, 0.9391, 0.6461], ["H", "2i", 0.124, 0.8143, 0.4342], ["H", "2i", 0.2005, 0.1832, 0.7591], ["H", "2i", 0.2392, 0.5952, 0.0684], ["H", "2i", 0.3125, 0.3778, 0.7615], ["H", "2i", 0.3601, 0.7253, 0.9153], ["Cl", "2i", 0.3904, 0.3264, 0.3766], ["O", "2i", 0.0114, 0.9111, 0.3352], ["O", "2i", 0.2153, 0.7517, 0.99], ["O", "2i", 0.3153, 0.663, 0.6243], ["O", "2i", 0.3211, 0.2172, 0.8217], ["O", "2i", 0.3219, 0.3168, 0.2053]], "relaxed_in": "r²SCAN+rVV10", "starting_structure": "a measured one from the Crystallography Open Database"}, "ground_state": {"method": "r²SCAN+rVV10", "program": "our DFT code", "energy_above_hull_meV_per_atom": 97, "magnetic_order": "none"}, "notes_on_the_results": {"notes": ["The remaining notes are on the crystal's structure and ground state.", "Its volume ends 8% smaller than in the measured structure from which it began. The calculation leaves out thermal and zero-point expansion."]}, "run_times": {"this_property": ["Our DFT code, r²SCAN+rVV10 single point with density of states (26 atoms, 75 k-points, 770-point k-mesh for the density of states): 42 s on 16 vCPUs (AMD EPYC)."]}}